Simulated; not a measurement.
{"material": "amorphous SiO₂/largely crystalline HfO₂ with an oxide layer of 50% Ca and 50% La, at 3.6×10¹⁴ cations/cm²", "family": "thinner and thicker dipole layers between amorphous silica and largely crystalline hafnia", "design": {"dopant": "Ca", "codopant": "La", "share": 50, "cations": 4}, "added_cations_1e14_per_cm2": {"Ca": 1.81, "La": 1.81}, "method": "Learned potentials made this structure. NEP89 quenched the two films, and PET-MAD relaxed them, and then, with every mass set to 25 u, melted the middle of the stack at 5000 K, held it at 3200 K for 4.5 ps, cooled it to 1400 K in 9 ps and then to 100 K, and relaxed it. r²SCAN at 500 eV (PAW, Γ point, dipole correction) then relaxed it for up to 12 steps, towards 0.12 eV/Å. Atoms tagged 0 stayed where the potentials put them, and those tagged 2 moved as one body. The undoped stacks' and crystalline oxides' values were calculated beforehand in the DFT code, with the same PAW files. A threshold shift is the vacuum step of a blank, which is the same stack with a layer of HfO₂, less this stack's. The blank's layer has as many cations as this one. What HSE06 adds to the blank is taken from a blank with eight. No cell was tested for whether bonds still join the silica to the hafnia.", "check_against_measurements": "At this dose the method failed its check. With La, Al and Y, mean shifts from the blank were 0.165 V off, where predicting no shift gives 0.166, though the three came out in the measured order. From the stack with no layer, which wasn't the check's zero, they were 0.05 V off. The measured values were interpolated or scaled from other doses, and the other elements and quantities are unchecked at this one. No measured shift was compared for Ca. Measured with La alone, in other stacks: −55 mV for each 10¹⁴/cm² (Suarez-Segovia et al., IEEE Electron Device Letters), and −0.35 V from a cap of unknown dose (Sato et al., VLSI Symposium 2008).", "limits": "There is no silicon channel, gate metal or fixed charge, and the layer was put at the interface by hand. The potentials have no explicit long-range electrostatics. PET-MAD's energies favour large dipoles more than r²SCAN's do, so it probably exaggerates differences between layers. The slab's free faces can set its gap. The melt's height is fixed by an assumed volume for each oxide, which the added thickness mostly repeats.", "note": "This is one small glass. Its step scatters from glass to glass by 0.6 to 1.2 V, depending on the layer, so only the mean of many is a prediction. A state's shares are as the DFT code divides it among the atoms, and another division would give other shares.", "zero_of_the_shifts": "The blank only adds HfO₂ to HfO₂, which should shift nothing, yet its vacuum step lies 0.21 ± 0.05 V from that of the stack with no layer, for an unknown cause. So the zero of these shifts is unsure by about that much, and those from the blank were mostly more negative than the measured ones.", "threshold_shift_of_all_cells_V": {"mean": -0.35, "standard_error": 0.078, "cells": 127, "mean_from_the_stack_with_no_layer": -0.136}, "r2SCAN": {"vacuum_step_hafnia_less_silica_eV": -1.167, "slab_gap_eV": 3.922, "highest_filled_state_shares": {"Si": 0.0, "O": 0.93, "Hf": 0.05, "Ca": 0.02, "La": 0.0}, "lowest_empty_state_shares": {"Si": 0.0, "O": 0.39, "Hf": 0.61, "Ca": 0.0, "La": 0.0}, "threshold_shift_V": 0.479, "largest_force_left_eV_per_angstrom": 0.115, "dopants": {"Ca": {"effective_coordination_number": 4.95, "oxygen_bond_angstrom": 2.393, "share_of_its_oxygens_on_Si": 0.45, "share_of_its_oxygens_on_Hf": 0.55}, "La": {"effective_coordination_number": 5.0, "oxygen_bond_angstrom": 2.412, "share_of_its_oxygens_on_Si": 0.4, "share_of_its_oxygens_on_Hf": 0.7}}, "Si_O_Si_bridges": 44, "oxygens_on_one_Si": 8, "O_O_bonds": 0}, "structure_from_the_learned_potentials": {"cell_angstrom": [10.5, 10.5, 28.0], "elements": "Si O O O O O O O O O Si O Si O O Si Si Si O O O O Si O O O O O Si O O Si O O O Si Si O O O O O O O O Si O Si O O Si Si Si O Si Si Si Si O O Si O O Si O O O Si O O Si O O O Hf Hf Hf O O Hf Hf O O O O Hf O O O Hf O O Hf O O O Hf O O Hf Hf Hf O Hf O O O O Hf O Hf O O O Hf Hf O O O O Hf O Hf O Hf O O O O Hf O O O O O O O Hf O O O O Hf Hf Ca La O O O La Ca O O", "tags": "101111111000101100001001001001001111110001001000101111111000110011000111211211111111222211121212121221211221222221112122212122121222112111211222111111111", "positions_angstrom": [[6.75, 4.261, 11.901], [1.604, 3.578, 8.801], [9.019, 1.683, 9.682], [1.983, 2.459, 11.013], [7.644, 5.612, 12.19], [8.141, 9.772, 10.1], [7.144, 0.182, 12.524], [5.822, 4.688, 10.576], [5.635, 9.394, 10.695], [5.848, 6.997, 9.163], [1.526, 3.075, 7.267], [8.261, 9.441, 5.536], [9.196, 2.354, 11.125], [1.726, 1.472, 7.202], [1.649, 5.176, 16.672], [0.458, 7.607, 13.083], [8.939, 3.014, 6.182], [4.393, 4.19, 7.209], [9.164, 0.213, 7.659], [5.529, 4.785, 6.151], [4.072, 0.981, 10.748], [5.599, 0.946, 6.365], [9.341, 0.075, 6.042], [1.413, 7.388, 9.774], [7.541, 5.536, 7.721], [2.897, 3.779, 6.604], [0.142, 9.233, 13.06], [0.413, 10.182, 5.78], [8.28, 0.438, 8.98], [1.912, 7.284, 12.388], [4.138, 5.215, 8.442], [7.196, 8.347, 6.168], [1.742, 5.07, 10.985], [7.509, 8.126, 12.017], [0.556, 9.856, 10.495], [0.485, 10.45, 12.017], [1.588, 8.995, 9.574], [5.909, 3.963, 13.211], [1.435, 9.415, 8.02], [3.192, 10.084, 6.132], [8.231, 4.339, 5.479], [9.947, 1.215, 12.07], [5.116, 2.912, 7.905], [6.744, 0.899, 8.695], [8.42, 6.75, 9.886], [7.1, 5.345, 6.161], [7.702, 2.66, 7.206], [7.386, 6.855, 8.664], [3.052, 9.204, 10.21], [7.171, 6.848, 5.481], [1.225, 3.693, 10.362], [4.919, 5.789, 9.759], [3.001, 1.55, 11.838], [10.182, 3.608, 10.825], [4.384, 10.083, 9.98], [8.395, 6.85, 11.489], [7.098, 9.623, 11.376], [1.708, 10.411, 6.763], [7.702, 8.119, 7.698], [9.097, 1.572, 5.391], [8.311, 4.172, 15.724], [7.027, 4.129, 16.802], [4.488, 10.1, 8.361], [6.295, 1.896, 7.503], [9.876, 6.942, 12.066], [1.997, 0.386, 12.504], [5.653, 8.899, 6.186], [4.717, 10.113, 6.752], [10.487, 3.394, 6.693], [3.602, 2.251, 13.114], [2.232, 6.594, 10.946], [3.84, 6.482, 10.745], [4.788, 6.044, 22.609], [1.231, 6.014, 19.04], [5.17, 6.226, 17.332], [6.226, 9.548, 21.082], [10.476, 2.298, 16.639], [8.582, 2.742, 15.079], [3.655, 2.597, 18.683], [7.96, 0.823, 18.472], [2.422, 7.596, 18.526], [4.091, 8.092, 17.418], [6.528, 2.595, 18.977], [9.091, 6.091, 18.359], [2.346, 6.046, 22.558], [0.976, 2.547, 21.077], [10.038, 9.546, 22.609], [5.112, 0.797, 20.791], [3.729, 6.02, 18.776], [5.196, 2.473, 17.367], [1.331, 0.486, 16.82], [10.36, 7.797, 20.794], [5.502, 9.582, 17.021], [5.113, 7.795, 20.796], [6.549, 5.982, 18.906], [10.362, 4.297, 20.793], [10.46, 9.496, 17.354], [2.346, 2.547, 22.55], [6.625, 7.726, 16.98], [8.892, 4.295, 22.186], [6.229, 2.546, 21.087], [8.112, 4.297, 18.573], [10.038, 6.046, 22.609], [7.986, 7.762, 18.468], [1.468, 9.547, 18.954], [5.112, 4.295, 20.795], [2.388, 0.794, 20.595], [1.372, 2.632, 15.365], [0.977, 6.047, 21.083], [2.346, 9.55, 22.556], [3.64, 4.294, 22.183], [7.597, 2.549, 22.565], [7.64, 4.292, 20.602], [6.611, 0.914, 16.978], [2.526, 4.419, 18.312], [10.433, 6.271, 16.386], [7.64, 0.802, 20.602], [1.167, 2.596, 18.521], [7.639, 7.796, 20.601], [4.787, 9.545, 22.606], [3.64, 0.794, 22.181], [9.298, 0.594, 16.804], [6.226, 6.045, 21.085], [9.626, 4.248, 16.799], [3.641, 7.795, 22.184], [7.596, 9.55, 22.556], [6.517, 9.557, 18.884], [2.39, 4.298, 20.597], [4.289, 4.349, 17.009], [8.891, 7.796, 22.185], [10.04, 2.545, 22.606], [10.36, 0.796, 20.791], [9.12, 9.518, 18.855], [9.046, 2.514, 18.554], [4.787, 2.544, 22.609], [4.818, 2.292, 15.41], [4.027, 0.494, 17.315], [2.439, 0.957, 18.473], [7.597, 6.047, 22.558], [5.897, 9.518, 15.108], [9.174, 8.062, 16.666], [2.389, 7.796, 20.6], [0.977, 9.546, 21.081], [8.892, 0.796, 22.185], [6.768, 1.31, 14.384], [3.995, 4.222, 14.479], [1.173, 7.863, 16.991], [8.494, 5.664, 15.142], [0.363, 6.971, 14.535], [6.976, 7.486, 14.598], [2.799, 1.03, 14.938], [5.236, 6.208, 15.28], [7.802, 3.019, 11.638]]}, "structure_after_r2SCAN": {"cell_angstrom": [10.5, 10.5, 28.0], "elements": "Si O O O O O O O O O Si O Si O O Si Si Si O O O O Si O O O O O Si O O Si O O O Si Si O O O O O O O O Si O Si O O Si Si Si O Si Si Si Si O O Si O O Si O O O Si O O Si O O O Hf Hf Hf O O Hf Hf O O O O Hf O O O Hf O O Hf O O O Hf O O Hf Hf Hf O Hf O O O O Hf O Hf O O O Hf Hf O O O O Hf O Hf O Hf O O O O Hf O O O O O O O Hf O O O O Hf Hf Ca La O O O La Ca O O", "tags": "101111111000101100001001001001001111110001001000101111111000110011000111211211111111222211121212121221211221222221112122212122121222112111211222111111111", "positions_angstrom": [[6.773, 4.272, 11.877], [1.604, 3.578, 8.801], [9.024, 1.669, 9.691], [1.961, 2.463, 10.992], [7.688, 5.611, 12.145], [8.15, 9.728, 10.042], [7.236, 0.201, 12.444], [5.849, 4.678, 10.546], [5.635, 9.402, 10.707], [5.848, 6.997, 9.163], [1.526, 3.075, 7.267], [8.261, 9.441, 5.536], [9.208, 2.358, 11.124], [1.726, 1.472, 7.202], [1.818, 5.266, 16.5], [0.506, 7.648, 13.017], [8.939, 3.014, 6.182], [4.393, 4.19, 7.209], [9.164, 0.213, 7.659], [5.529, 4.785, 6.151], [4.072, 1.003, 10.676], [5.599, 0.946, 6.365], [9.341, 0.075, 6.042], [1.442, 7.37, 9.714], [7.541, 5.536, 7.721], [2.897, 3.779, 6.604], [0.167, 9.266, 13.049], [0.413, 10.182, 5.78], [8.28, 0.438, 8.98], [1.954, 7.358, 12.31], [4.138, 5.215, 8.442], [7.196, 8.347, 6.168], [1.743, 5.08, 10.99], [7.53, 8.122, 11.951], [0.573, 9.848, 10.489], [0.522, 10.473, 11.998], [1.602, 8.986, 9.565], [5.937, 3.984, 13.186], [1.435, 9.415, 8.02], [3.192, 10.084, 6.132], [8.231, 4.339, 5.479], [9.987, 1.235, 12.064], [5.116, 2.912, 7.905], [6.744, 0.899, 8.695], [8.457, 6.736, 9.848], [7.1, 5.345, 6.161], [7.702, 2.66, 7.206], [7.386, 6.855, 8.664], [3.064, 9.191, 10.21], [7.171, 6.848, 5.481], [1.216, 3.709, 10.356], [4.933, 5.778, 9.75], [3.022, 1.576, 11.778], [10.17, 3.624, 10.802], [4.388, 10.076, 9.972], [8.435, 6.848, 11.446], [7.124, 9.622, 11.325], [1.708, 10.411, 6.763], [7.702, 8.119, 7.698], [9.097, 1.572, 5.391], [8.436, 4.284, 15.538], [7.164, 4.197, 16.627], [4.488, 10.1, 8.361], [6.295, 1.896, 7.503], [9.912, 6.985, 12.016], [2.043, 0.404, 12.465], [5.653, 8.899, 6.186], [4.717, 10.113, 6.752], [10.487, 3.394, 6.693], [3.67, 2.302, 13.011], [2.251, 6.597, 10.904], [3.861, 6.462, 10.747], [4.951, 6.165, 22.431], [1.362, 6.133, 18.848], [5.283, 6.346, 17.187], [6.39, 9.668, 20.904], [10.65, 2.42, 16.442], [8.715, 2.873, 14.858], [3.789, 2.699, 18.548], [8.118, 0.942, 18.286], [2.559, 7.723, 18.354], [4.224, 8.219, 17.279], [6.687, 2.712, 18.807], [9.226, 6.194, 18.185], [2.51, 6.167, 22.38], [1.14, 2.667, 20.899], [10.202, 9.667, 22.431], [5.275, 0.918, 20.613], [3.858, 6.142, 18.617], [5.324, 2.563, 17.234], [1.479, 0.601, 16.638], [10.524, 7.917, 20.616], [5.631, 9.695, 16.865], [5.276, 7.916, 20.618], [6.692, 6.099, 18.73], [10.526, 4.418, 20.615], [10.594, 9.615, 17.178], [2.51, 2.668, 22.372], [6.74, 7.838, 16.806], [9.056, 4.416, 22.008], [6.393, 2.667, 20.909], [8.246, 4.391, 18.393], [10.202, 6.166, 22.431], [8.125, 7.882, 18.285], [1.604, 9.67, 18.778], [5.276, 4.416, 20.617], [2.551, 0.915, 20.417], [1.592, 2.758, 15.214], [1.141, 6.168, 20.905], [2.51, 9.671, 22.378], [3.804, 4.415, 22.005], [7.761, 2.67, 22.387], [7.804, 4.412, 20.424], [6.754, 1.023, 16.797], [2.672, 4.526, 18.159], [10.564, 6.364, 16.3], [7.803, 0.922, 20.424], [1.308, 2.723, 18.328], [7.802, 7.917, 20.423], [4.951, 9.666, 22.428], [3.804, 0.915, 22.002], [9.452, 0.724, 16.622], [6.39, 6.166, 20.907], [9.763, 4.343, 16.606], [3.805, 7.915, 22.006], [7.76, 9.67, 22.378], [6.682, 9.669, 18.711], [2.554, 4.418, 20.418], [4.436, 4.44, 16.891], [9.055, 7.916, 22.007], [10.204, 2.666, 22.428], [10.524, 0.916, 20.613], [9.273, 9.642, 18.682], [9.205, 2.627, 18.388], [4.951, 2.664, 22.431], [4.872, 2.351, 15.306], [4.171, 0.584, 17.217], [2.566, 1.074, 18.307], [7.761, 6.168, 22.38], [5.912, 9.627, 14.946], [9.304, 8.178, 16.52], [2.553, 7.916, 20.422], [1.14, 9.667, 20.903], [9.056, 0.916, 22.007], [6.816, 1.491, 14.198], [3.95, 4.281, 14.453], [1.306, 7.975, 16.829], [8.565, 5.799, 15.016], [0.474, 6.988, 14.449], [6.979, 7.578, 14.429], [2.97, 1.043, 14.823], [5.246, 6.31, 15.145], [7.804, 3.01, 11.629]]}, "run_times": ["melt and quench of 2 cells with the learned potential PET-MAD, 64 runs (153 atoms): 2,078 to 5,791 s each on 4 vCPUs (AMD EPYC, Intel Xeon).", "r²SCAN relaxation, 127 runs (153 atoms): 92 to 796 s each on 16 vCPUs (AMD EPYC, Intel Xeon).", "HSE06 single point, 4 runs (153 atoms): 467 to 1,190 s each on 16 vCPUs (AMD EPYC, Intel Xeon)."]}